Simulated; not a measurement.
{"formula": "Y4MgRh", "space_group": "F-43m", "property": "orbital make-up of the electronic states", "method": {"name": "r²SCAN, with Löwdin's projections of the states", "program": "our DFT code", "known_error": "In our tests on 61 crystals, our DFT code and VASP agreed within 0.05 eV on a centre and 1 point on a share nine times in ten, but another choice of orbitals often changes a share by 10 to 60% of itself, and typically moves a centre by 0.1 eV, or by 0.3 for an early metal's d and 0.7 for a metal's p."}, "notes": ["Our DFT code projects the states on free atoms' orbitals, made orthogonal by Löwdin's method, and our own script averages over energy, so counts and shares are approximate.", "A shell's centre is the mean energy of the middle 80% of its filled states, over all its element's atoms, and its marks are the means around their 10% and 90% points. Its count includes its share of the bonds, so a formally empty shell has one too.", "Energies are from the Fermi level, and states are counted down to −12 eV, or −17 for Y 4d. A shell may have gaps between its marks, so its centre is a mean and needn't be a level. Weight in a distant band can pull a mark far out, and the centre too.", "Densities of states are of both spins, and are converged to about 5%, except beside narrow peaks and in dips. Those at the Fermi level are averaged over about 0.1 eV, so beside a steep edge they take in its tail.", "The rest of the states lies in shells that aren't named, such as most elements' outer s, or in no orbital, as between the atoms. Most metals' empty p shells aren't projected on, so their neighbours' counts and shares take in part of that weight.", "The d shell of Y is wide enough to take in part of the neighbours' states, so its weight in the filled states and at the Fermi level can be too high."], "caution": "The crystal's structure or ground state is in some doubt; see the notes after the results.", "structure": {"cell": {"a": 13.79}, "sites": [["Y", "16e", 0.0957, 0.0957, 0.0957], ["Y", "24f", 0.314, 0, 0], ["Y", "24g", 0.5622, 0.25, 0.25], ["Mg", "16e", 0.3289, 0.3289, 0.3289], ["Rh", "16e", 0.8912, 0.8912, 0.8912]], "relaxed_in": "r²SCAN", "starting_structure": "a calculated one from the Materials Project"}, "values": {"filled_shells": {"Y 4d": {"electrons_per_atom": 2.1, "centre_eV": -1.34, "lower_mark_eV": -3.0, "upper_mark_eV": -0.2}, "Rh 4d": {"electrons_per_atom": 8.4, "centre_eV": -2.64, "lower_mark_eV": -3.1, "upper_mark_eV": -1.9}}, "states_at_the_fermi_level_per_eV_per_atom": 0.87, "mean_states_per_eV_per_atom_in_ranges_from_the_fermi_level": {"−1.5 to 0 eV": 0.77, "−0.3 to 0 eV": 1.12, "0 to 0.3 eV": 0.79, "0 to 1.5 eV": 0.96}, "shares_at_the_fermi_level_percent": {"Y 4d": 75, "Rh 4d": 3, "the rest": 21}, "states_at_the_fermi_level_per_eV_per_atom_of_its_element": {"Y 4d": 0.98, "Rh 4d": 0.18}}, "ground_state": {"method": "r²SCAN", "program": "our DFT code", "energy_above_hull_meV_per_atom": 0, "magnetic_order": "ferromagnetic", "kind_of_order_is_decided_in_this_method": false}, "notes_on_the_results": {"notes": ["Within 1.5 eV of the Fermi level the density of states, per eV and atom and averaged over about 0.1 eV, is highest (1.30) at +0.60 eV. It stays above half of that from −0.68 to +1.33 eV. Within 1.5 eV of the Fermi level it is lowest (0.44) at −1.10 eV.", "The remaining notes are on the crystal's structure and ground state.", "The magnetic order is undecided, since the lowest states are too close to rank with confidence. DFT often gives a metal weak moments that the real one lacks, so this one's may not be real."]}, "run_times": {"this_property": ["Our DFT code, r²SCAN single point with density of states (24 atoms, 5×5×5 k-mesh, 9×9×9 k-mesh for the density of states, spin-polarised): 3.9 min on 16 vCPUs (Intel Xeon)."]}}